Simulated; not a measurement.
{"formula": "La3MoO6", "space_group": "R-3", "property": "lattice thermal conductivity", "of": {"temperature_K": 300}, "method": {"name": "the phonons' Boltzmann equation with three-phonon, four-phonon and isotope scattering but none by spins, and wave-like tunnelling between branches, on forces from r²SCAN+U", "program": "The DFT code, phono3py 4.13 and FourPhonon 1.3, with our own scripts for the force constants", "known_error": "In our test of r²SCAN near 300 K on 44 crystals that are bonded in three dimensions, it lay typically 13% above single crystals' measured values and 50% above polycrystals', and one in ten was off by a factor of 2. None of those was a metal or a magnet, or held hydrogen."}, "notes": ["The crystal is taken as perfectly ordered, and any mixing of its elements on one kind of site, as in a solid solution, would usually lower the conductivity, and greatly if their masses differ widely.", "The conductivity is a mean over directions, for the perfect lattice as it is at 0 K, whether or not that survives to this temperature.", "The force constants were fitted to the forces in 36 randomly displaced supercells, with Born charges found by perturbation theory with PBEsol+U, on the crystal as relaxed in that, with a U of 4.38 eV on Mo.", "The strongest bonds set the cubic forces' share, which says little of a loosely held atom.", "The carriers' medians are weighted by the heat that each mode carries, and that of the free path needn't be the product of the other two. These medians follow whichever modes still carry the heat, so more scattering can raise them.", "Branches are counted from the lowest at each wavevector.", "The phonons' mesh has 375 wavevectors, and a listed mode's share of the heat is that of all its equivalent wavevectors together. The modes nearest Γ also stand for the longer waves that the mesh misses, so their shares, and those of the lowest frequencies, depend on the mesh.", "Tunnelling between branches is in the conductivity, and is left out of the shares of the heat and of the medians.", "The grains' walls are taken to scatter every phonon. The values by axis within one grain have the bulk crystal's tunnelling.", "An element's sites are numbered in the order in which the structure lists them.", "The heat capacity and the diffusivity too are the vibrations' alone.", "Wavevectors q are in the reciprocal axes of the conventional cell.", "The remaining notes are on the crystal's structure and ground state.", "The gap in r²SCAN+U may be too narrow, but a U on Mo or W can also open a gap in a crystal that is really a metal.", "r²SCAN+U can choose the wrong magnetic order, or give one to a crystal that really has none."], "caution": "The crystal's structure or ground state is in some doubt; see the notes after the results.", "values": {"conductivity_W_per_m_K": 6.9, "conductivity_by_axis_W_per_m_K": {"a": 7.7, "b": 7.7, "c": 5.3}, "isotopically_pure_conductivity_W_per_m_K": 6.9, "conductivity_in_100_nm_grains_W_per_m_K": 3.8, "conductivity_by_axis_within_one_100_nm_grain_W_per_m_K": {"a": 4.2, "b": 4.2, "c": 2.9}, "frequency_below_which_heat_is_carried_in_100_nm_grains_cm-1": {"50%": 60, "90%": 151}, "percent_of_heat_by_the_lowest_three_branches_in_100_nm_grains": 60, "lattice_thermal_diffusivity_mm2_per_s": 3.3, "isochoric_heat_capacity_MJ_per_m3_K": 2.12, "heat_carriers": {"median_free_path_nm": 100, "median_speed_km_per_s": 2.5, "median_lifetime_ps": 29, "percent_of_heat_capacity_that_carries_half_the_heat": 0.52}, "frequency_below_which_heat_is_carried_cm-1": {"50%": 45, "90%": 121}, "percent_of_heat_by_frequency_cm-1": {"0 to 20": 9, "20 to 40": 28, "40 to 60": 34, "60 to 80": 8, "80 to 100": 7, "100 to 120": 4, "120 to 140": 3, "140 to 160": 3, "over 160": 4}, "percent_of_heat_by_branch": {"1": 23, "2": 32, "3": 23, "4": 3, "5": 2, "6": 2, "7 to 60": 15}, "modes_that_carry_the_most_heat": [{"branch": 3, "at": "q = (1/5, 0, 0)", "equivalent_wavevectors": 6, "frequency_cm-1": 45, "speed_km_per_s": 5.7, "lifetime_ps": 44, "percent_of_heat": 8.7}, {"branch": 2, "at": "q = (1/5, 0, 0)", "equivalent_wavevectors": 6, "frequency_cm-1": 23, "speed_km_per_s": 3.0, "lifetime_ps": 120, "percent_of_heat": 6.2}, {"branch": 1, "at": "q = (1/5, 0, 0)", "equivalent_wavevectors": 6, "frequency_cm-1": 19, "speed_km_per_s": 2.4, "lifetime_ps": 120, "percent_of_heat": 4.2}, {"branch": 3, "at": "q = (0, 1/5, 1/5)", "equivalent_wavevectors": 6, "frequency_cm-1": 53, "speed_km_per_s": 5.4, "lifetime_ps": 29, "percent_of_heat": 4.0}, {"branch": 3, "at": "q = (1/5, 0, 1/5)", "equivalent_wavevectors": 6, "frequency_cm-1": 53, "speed_km_per_s": 5.3, "lifetime_ps": 25, "percent_of_heat": 3.5}, {"branch": 2, "at": "q = (1/5, 0, 1/5)", "equivalent_wavevectors": 6, "frequency_cm-1": 27, "speed_km_per_s": 2.8, "lifetime_ps": 85, "percent_of_heat": 3.2}, {"branch": 2, "at": "q = (0, 1/5, 1/5)", "equivalent_wavevectors": 6, "frequency_cm-1": 27, "speed_km_per_s": 2.9, "lifetime_ps": 63, "percent_of_heat": 2.5}, {"branch": 2, "at": "q = (0, 0, 1/5)", "equivalent_wavevectors": 2, "frequency_cm-1": 15, "speed_km_per_s": 2.5, "lifetime_ps": 220, "percent_of_heat": 2.2}], "heat_capacity_weighted_anharmonic_linewidth_percent_of_frequency": 2.0, "cubic_forces_at_classical_thermal_displacements_percent_of_harmonic": 16, "four_phonon_percent_of_heat_carrying_phonons_scattering": 3, "tunnelling_percent_of_conductivity": 5}, "structure": {"cell": {"a": 10.1, "c": 11.221}, "sites": [["La", "18f", 0.0417, 0.2668, 0.2], ["Mo", "3a", 0, 0, 0], ["Mo", "3b", 0, 0, 0.5], ["O", "18f", 0.0279, 0.1851, 0.888], ["O", "18f", 0.0325, 0.2049, 0.405]], "relaxed_in": "r²SCAN+U (U = 2.7 eV on Mo)", "starting_structure": "a calculated one from the Alexandria database"}, "ground_state": {"method": "r²SCAN+U", "program": "dft", "energy_above_hull_meV_per_atom": 45, "magnetic_order": "antiferromagnetic", "kind_of_order_is_decided_in_this_method": false}, "notes_on_the_results": {"notes": ["The forces are those of the antiferromagnetic state that was calculated, at 0 K. Its spins then have less symmetry than the crystal, so the fit averages the force constants over their domains, and misses the harmonic forces by 0.3%. Heat that the spins carry is left out, and so is their scattering of phonons. That scattering would lower the lattice's part, above all where the spins are disordered. In our test at 300 K, MnF₂, MnO and MnTe, and NiO and Fe₂O₃ with a U, came out at 0.7 to 1.4 times their measured conductivities, but Cr₂O₃ at 3.4 times.", "The conductivity would be 3% higher without four-phonon scattering, and unchanged in the relaxation-time approximation.", "Our own correction for the longest sound waves, which phono3py's mesh samples poorly, gives 16% of the conductivity.", "Tunnelling isn't calculated again for the mean values without four-phonon scattering, with one isotope of each element and in grains, but is held at 0.36 W/(m K).", "By the fitted force constants, the lowest optical mode at Γ is 81 cm⁻¹, with 84% of its kinetic energy on La and 10% on O; and the lowest mode of the waves that double the cell, at q = (1/2, 0, 1/2), is 49 cm⁻¹, with 76% of its kinetic energy on La, 13% on O and 11% on Mo (11% on Mo2).", "A separate calculation of its harmonic spectrum, by frozen waves, found no imaginary mode at its own wavevectors.", "The remaining notes are on the crystal's structure and ground state.", "The magnetic order is undecided, since the lowest states are too close to rank with confidence."]}, "run_times": {"this_property": ["Drawing of randomly displaced supercells: 3 s on 4 vCPUs (AMD EPYC).", "r²SCAN+U single point, 40 runs (spin-polarised): from 29 s (120 atoms, 1 k-point) to 5.3 min (200 atoms, 2 k-points) on 16 vCPUs, summing to 62 min.", "PBEsol+U single point, 2 runs (40 atoms, spin-polarised): 17 s (18 k-points) and 31 s (60 k-points) on 16 vCPUs (AMD EPYC).", "PBEsol+U relaxation (40 atoms, 18 k-points, spin-polarised, 6 steps): 31 s on 16 vCPUs (AMD EPYC).", "PBEsol+U single point with band energies, 2 runs (40 atoms, 60 k-points, spin-polarised): 54 s (bands at 14 k-points) and 2.2 min (bands at 80 k-points) on 16 vCPUs (AMD EPYC).", "PBEsol+U DFPT permittivity and Born charges with their ground state (40 atoms, 24 k-points, 96-point k-mesh for the field's response in a reduced basis, spin-polarised): 13 min on 32 vCPUs (AMD EPYC).", "phono3py and FourPhonon, phonon Boltzmann transport with three-phonon scattering and randomly sampled four-phonon processes, after a fit of force constants to given forces (20 atoms, 375 three-phonon q-points): 5.8 min on 16 vCPUs (AMD EPYC).", "Together these used 26 vCPU-hours."]}}